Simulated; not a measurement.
{"formula": "Ba4Zn5Al", "space_group": "I4mm", "property": "Bader charges", "method": {"name": "r²SCAN, with Bader's analysis of the density", "program": "our DFT code", "known_error": "In our tests on over 100 crystals, our DFT code's and VASP's mean charges of an element differed by 0.01 e in the median, and by about 0.3 e at most, in perchlorates, where our DFT code's match a calculation with all the electrons."}, "notes": ["Sites are numbered by element in the order of the structure's list, and are given only where an element's atoms differ by 0.05 e or more.", "A Bader charge is not an oxidation state: in a salt it's usually smaller, and in an alloy it also counts how the atoms share the space.", "Our own script averages the atoms' charges, and gives any maximum of the density on a bond between two like atoms of a non-metal or metalloid to those atoms.", "Electrons between the atoms, as in an electride, count as an atom's unless the density has a maximum there."], "caution": "The crystal's structure or ground state is in some doubt; see the notes after the results.", "values": {"mean_charges_e": {"Ba": 0.97, "Zn": -0.78, "Al": 0.06}, "charges_of_unlike_sites_e": {"Zn1": -0.65, "Zn2": -0.82}, "mean_basin_volumes_Å3": {"Ba": 36.8, "Zn": 31.4, "Al": 19.7}}, "structure": {"cell": {"a": 10.218, "c": 6.198}, "sites": [["Ba", "8d", 0.2937, 0, 0], ["Zn", "2a", 0, 0, 0.2065], ["Zn", "8c", 0.1322, 0.1322, 0.4943], ["Al", "2a", 0, 0, 0.7794]], "relaxed_in": "r²SCAN", "starting_structure": "a calculated one from the Alexandria database"}, "ground_state": {"method": "r²SCAN", "program": "our DFT code", "energy_above_hull_meV_per_atom": 98, "magnetic_order": "ferromagnetic", "kind_of_order_is_decided_in_this_method": false}, "notes_on_the_results": {"notes": ["The remaining notes are on the crystal's structure and ground state.", "The magnetic order is undecided, since a rougher run with opposed spins, which are slight within the atomic spheres, ended near or below parallel spins and wasn't followed up. DFT often gives a metal weak moments that the real one lacks, so this one's may not be real."]}, "run_times": {"this_property": ["Our DFT code, r²SCAN single point with Bader charges (10 atoms, 320 k-points, spin-polarised): 50 s on 16 vCPUs (AMD EPYC)."]}}